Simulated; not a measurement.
{"formula": "K3Zn2FeF9", "space_group": "C2/m", "property": "band gap", "method": {"name": "HSE06, without phonons or spin–orbit coupling", "program": "dft", "known_error": "In our tests on 44 magnetic insulators of 3d metals, HSE06 missed the measured gap, mostly an edge of absorption, by 0.7 eV on average, and was usually too wide."}, "notes": ["Whether the gap is direct is judged in the zone of the magnetic cell, which is twice as large as the crystal's primitive cell and folds its bands.", "Excitations within a partly filled d shell can absorb light far below this gap.", "The remaining notes are on the crystal's structure and ground state.", "r²SCAN+U can choose the wrong magnetic order, or give one to a crystal that really has none.", "With a U, an order of the d orbitals can distort a crystal far more than it really does."], "structure": {"cell": {"a": 10.011, "b": 5.71, "c": 7.083, "beta": 90.01}, "sites": [["K", "2a", 0, 0, 0], ["K", "4i", 0.334, 0, 0.3325], ["Zn", "4i", 0.3335, 0, 0.836], ["Fe", "2c", 0, 0, 0.5], ["F", "2b", 0, 0.5, 0], ["F", "4e", 0.25, 0.25, 0], ["F", "4i", 0.1716, 0, 0.6682], ["F", "8j", 0.0831, 0.249, 0.3281]], "relaxed_in": "r²SCAN+U (U = 2.5 eV on Fe)", "starting_structure": "a calculated one from the Alexandria database"}, "values": {"band_gap_eV": 3.4, "gap_type": "indirect, but nearly direct", "least_direct_gap_eV": 3.42, "sizes_of_the_largest_moments_within_atomic_spheres_μB": {"Fe": 3.48}}, "ground_state": {"method": "r²SCAN+U", "program": "dft", "energy_above_hull_meV_per_atom": 2, "band_gap_eV": 2.75, "magnetic_order": "antiferromagnetic"}, "notes_on_the_results": {"notes": ["The remaining notes are on the crystal's structure and ground state.", "The crystal's structure is within 0.1 Å of space group P-3m1.", "The crystal's relaxation began in space group P-3m1 with 15 atoms in the primitive cell, and didn't keep that symmetry."]}, "run_times": {"this_property": ["HSE06 single point with band energies (30 atoms, 24 k-points, bands at 4 k-points, spin-polarised): 3.4 min on 16 vCPUs (Intel Xeon)."]}}